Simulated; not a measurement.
{"formula": "La5Y11O24", "space_group": "P1", "property": "electronic permittivity and Born charges", "method": {"name": "HSE06 perturbation theory, with the ions held, on the structure from r²SCAN", "program": "dft", "known_error": "In our tests of HSE06 on 19 crystals without moments, the electronic permittivity was typically 2% from the measured one, and at worst 35% too low."}, "notes": ["The indices and the reflectance, at normal incidence, hold well below the gap and above the vibrations, and the polarisability is by Clausius and Mossotti's relation. A single permittivity is a mean over directions, and the single index and the reflectance follow from the mean electronic permittivity. The principal indices are listed lowest first, and the birefringence is their spread.", "Tensors have x along a and y in the plane of a and b, and a Born tensor is that of the atom at its site's listed position, with a row for each direction of the field. An element's sites are numbered in the structure's order.", "The structure's stability wasn't tested in HSE06.", "The remaining notes are on the crystal's structure and ground state.", "The gap in r²SCAN is typically 20 to 30% too narrow, by our tests."], "structure": {"cell": {"a": 9.34, "b": 9.418, "c": 9.416, "alpha": 109.76, "beta": 109.26, "gamma": 109.17}, "sites": [["La", "1a", 0, 0, 0], ["La", "1a", 0.0267, 0.2216, 0.7461], ["La", "1a", 0.2238, 0.6963, 0.9716], ["La", "1a", 0.2813, 0.2559, 0.4734], ["La", "1a", 0.7163, 0.193, 0.9737], ["Y", "1a", 0.2466, 0.9683, 0.7136], ["Y", "1a", 0.2578, 0.4791, 0.2258], ["Y", "1a", 0.4637, 0.7229, 0.6826], ["Y", "1a", 0.498, 0.9391, 0.438], ["Y", "1a", 0.5018, 0.4409, 0.9419], ["Y", "1a", 0.5405, 0.2291, 0.2623], ["Y", "1a", 0.7435, 0.9661, 0.2191], ["Y", "1a", 0.7478, 0.4769, 0.7197], ["Y", "1a", 0.7767, 0.7494, 0.4628], ["Y", "1a", 0.9619, 0.718, 0.1874], ["Y", "1a", 0.9979, 0.5101, 0.5001], ["O", "1a", 0.0044, 0.9486, 0.7365], ["O", "1a", 0.0089, 0.9915, 0.2624], ["O", "1a", 0.0153, 0.731, 0.445], ["O", "1a", 0.2076, 0.4737, 0.4468], ["O", "1a", 0.2206, 0.716, 0.24], ["O", "1a", 0.2526, 0.2018, 0.6923], ["O", "1a", 0.2576, 0.7458, 0.7498], ["O", "1a", 0.293, 0.244, 0.217], ["O", "1a", 0.3012, 0.4862, 0.0012], ["O", "1a", 0.4726, 0.2109, 0.9951], ["O", "1a", 0.4789, 0.9753, 0.6788], ["O", "1a", 0.4868, 0.954, 0.1903], ["O", "1a", 0.5214, 0.7032, 0.4614], ["O", "1a", 0.5223, 0.5224, 0.7377], ["O", "1a", 0.5262, 0.2072, 0.4994], ["O", "1a", 0.7048, 0.6982, 0.1875], ["O", "1a", 0.7056, 0.9229, 0.9499], ["O", "1a", 0.7379, 0.5071, 0.4815], ["O", "1a", 0.7554, 0.4473, 0.956], ["O", "1a", 0.7687, 0.9986, 0.479], ["O", "1a", 0.7958, 0.242, 0.266], ["O", "1a", 0.9727, 0.4365, 0.6996], ["O", "1a", 0.9785, 0.7316, 0.9509], ["O", "1a", 0.9931, 0.2555, 0.9932]], "relaxed_in": "r²SCAN", "starting_structure": "a guess, made by putting other elements into another crystal's structure, and relaxing or resizing it with learned potentials"}, "values": {"electronic_permittivity": 3.63, "refractive_index": 1.9, "principal_refractive_indices": [1.902, 1.905, 1.906], "birefringence": 0.004, "reflectance_below_the_gap": 0.097, "electronic_polarisability_Å3_per_formula_unit": 71.2, "electronic_permittivity_tensor": [[3.62, 0, -0.01], [0, 3.63, 0], [-0.01, 0, 3.62]], "born_charges_e": [{"site": "La1", "mean": 3.92, "tensor": [[3.58, 0.03, -0.22], [0.03, 4.41, -0.21], [-0.17, -0.18, 3.78]]}, {"site": "La2", "mean": 3.92, "tensor": [[3.67, -0.21, 0.04], [-0.14, 4.09, 0.27], [0.06, 0.3, 4.0]]}, {"site": "La3", "mean": 3.91, "tensor": [[3.67, 0.13, 0.19], [0.08, 3.71, -0.09], [0.14, -0.08, 4.35]]}, {"site": "La4", "mean": 3.89, "tensor": [[3.53, 0.18, 0.11], [0.14, 3.74, -0.18], [0.12, -0.16, 4.39]]}, {"site": "La5", "mean": 3.89, "tensor": [[4.22, -0.28, 0.16], [-0.26, 3.98, -0.1], [0.15, -0.14, 3.46]]}, {"site": "Y1", "mean": 3.75, "tensor": [[4.07, -0.21, 0.37], [-0.3, 3.99, 0.49], [0.28, 0.48, 3.19]]}, {"site": "Y2", "mean": 3.72, "tensor": [[2.82, 0.03, -0.01], [0.03, 4.13, 0.05], [-0.02, -0.04, 4.21]]}, {"site": "Y3", "mean": 3.58, "tensor": [[3.34, -0.18, 0], [-0.12, 3.73, 0.3], [-0.05, 0.34, 3.67]]}, {"site": "Y4", "mean": 3.59, "tensor": [[3.37, 0.14, -0.19], [0.15, 3.95, -0.21], [-0.13, -0.21, 3.45]]}, {"site": "Y5", "mean": 3.61, "tensor": [[3.9, 0.23, 0.18], [0.22, 3.43, 0.25], [0.14, 0.2, 3.49]]}, {"site": "Y6", "mean": 3.58, "tensor": [[3.84, 0.01, -0.31], [-0.04, 3.32, -0.04], [-0.3, -0.06, 3.6]]}, {"site": "Y7", "mean": 3.75, "tensor": [[4.07, -0.29, -0.38], [-0.14, 3.86, -0.53], [-0.4, -0.53, 3.31]]}, {"site": "Y8", "mean": 3.75, "tensor": [[4.01, 0.47, -0.05], [0.43, 3.0, 0.07], [0.08, 0.09, 4.24]]}, {"site": "Y9", "mean": 3.59, "tensor": [[3.8, -0.26, 0.1], [-0.27, 3.64, -0.1], [0.15, -0.09, 3.33]]}, {"site": "Y10", "mean": 3.6, "tensor": [[3.79, 0.07, -0.26], [0.03, 3.34, -0.08], [-0.29, -0.13, 3.66]]}, {"site": "Y11", "mean": 3.6, "tensor": [[3.81, 0.29, 0.15], [0.32, 3.54, 0.18], [0.14, 0.2, 3.44]]}, {"site": "O1", "mean": -2.52, "tensor": [[-2.45, -0.04, 0.29], [-0.03, -2.26, 0.11], [0.28, 0.05, -2.85]]}, {"site": "O2", "mean": -2.51, "tensor": [[-2.47, -0.24, -0.15], [-0.21, -2.64, -0.23], [-0.13, -0.29, -2.43]]}, {"site": "O3", "mean": -2.43, "tensor": [[-2.18, -0.02, -0.02], [0.04, -2.43, 0.26], [-0.08, 0.29, -2.67]]}, {"site": "O4", "mean": -2.46, "tensor": [[-2.72, 0.18, 0.23], [0.09, -2.32, 0.02], [0.2, 0, -2.33]]}, {"site": "O5", "mean": -2.44, "tensor": [[-2.67, 0.06, -0.26], [0.08, -2.29, 0.03], [-0.15, 0.05, -2.34]]}, {"site": "O6", "mean": -2.57, "tensor": [[-2.59, -0.17, 0.2], [-0.21, -2.7, 0.27], [0.24, 0.3, -2.41]]}, {"site": "O7", "mean": -2.49, "tensor": [[-2.43, -0.18, 0.2], [-0.2, -2.65, 0.27], [0.26, 0.29, -2.39]]}, {"site": "O8", "mean": -2.5, "tensor": [[-2.75, 0.07, -0.23], [0.07, -2.31, 0.04], [-0.14, 0.06, -2.45]]}, {"site": "O9", "mean": -2.52, "tensor": [[-2.79, 0.23, 0.22], [0.16, -2.41, 0], [0.17, 0, -2.35]]}, {"site": "O10", "mean": -2.44, "tensor": [[-2.41, 0, 0], [0.07, -2.32, 0.25], [-0.05, 0.28, -2.59]]}, {"site": "O11", "mean": -2.47, "tensor": [[-2.45, -0.03, 0.25], [-0.08, -2.19, 0.07], [0.24, 0, -2.76]]}, {"site": "O12", "mean": -2.5, "tensor": [[-2.46, -0.23, -0.18], [-0.22, -2.63, -0.34], [-0.19, -0.38, -2.41]]}, {"site": "O13", "mean": -2.42, "tensor": [[-2.69, -0.3, 0.07], [-0.21, -2.27, -0.02], [0.01, -0.04, -2.28]]}, {"site": "O14", "mean": -2.44, "tensor": [[-2.35, 0.18, -0.15], [0.2, -2.6, 0.16], [-0.13, 0.06, -2.37]]}, {"site": "O15", "mean": -2.46, "tensor": [[-2.44, 0.18, 0.05], [0.27, -2.6, -0.26], [0.04, -0.2, -2.34]]}, {"site": "O16", "mean": -2.43, "tensor": [[-2.19, 0.02, -0.02], [0.05, -2.39, -0.27], [0.07, -0.23, -2.7]]}, {"site": "O17", "mean": -2.51, "tensor": [[-2.5, 0.03, -0.22], [-0.05, -2.33, -0.06], [-0.26, 0, -2.69]]}, {"site": "O18", "mean": -2.42, "tensor": [[-2.18, -0.03, 0.03], [-0.11, -2.84, -0.04], [0.02, -0.01, -2.25]]}, {"site": "O19", "mean": -2.49, "tensor": [[-2.22, -0.04, 0.02], [-0.07, -2.98, -0.02], [0.01, 0.04, -2.27]]}, {"site": "O20", "mean": -2.5, "tensor": [[-2.46, -0.08, -0.26], [-0.13, -2.22, -0.07], [-0.32, -0.05, -2.82]]}, {"site": "O21", "mean": -2.46, "tensor": [[-2.21, 0.02, 0.02], [0.05, -2.44, -0.25], [0.08, -0.23, -2.73]]}, {"site": "O22", "mean": -2.53, "tensor": [[-2.44, 0.26, -0.11], [0.25, -2.77, 0.26], [-0.12, 0.2, -2.37]]}, {"site": "O23", "mean": -2.57, "tensor": [[-2.59, 0.29, 0.05], [0.33, -2.8, -0.29], [0.04, -0.25, -2.33]]}, {"site": "O24", "mean": -2.58, "tensor": [[-2.87, -0.31, 0.08], [-0.28, -2.44, 0.03], [0.03, 0.04, -2.44]]}]}, "ground_state": {"method": "r²SCAN", "program": "dft", "energy_above_hull_meV_per_atom": 24, "magnetic_order": "none"}, "run_times": {"this_property": ["HSE06 single point (40 atoms, 8 k-points): 53 s on 16 vCPUs (Intel Xeon).", "HSE06 DFPT permittivity and Born charges with their ground state (40 atoms, 8 k-points, further k-points of its own for the field's response): 2.9 min on 32 vCPUs (AMD EPYC).", "Together these used 1.8 vCPU-hours."]}}